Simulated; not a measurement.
{"step": "MoO2Cl* → MoOCl* + O*", "face": "Mo₃Si(110)", "about": "Part of a network of reactions for the thermal atomic layer deposition of Mo3Si on itself. The slab was cut from the crystal at rev-vdW-DF2's lattice (a = 4.891 Å), and is 6.7 Å thick, with its lowest 44% of atoms held and Si outermost. In rev-vdW-DF2 it had the lowest surface energy of 15 endings of 5 low-index faces that aren't polar, each in its smallest cell, at chemical potentials midway between those of the film's equilibria with its two neighbouring solids. In rev-vdW-DF2's tests of this slab with Cl, CO and an adatom, a finer k-mesh than the energies' moved an energy of adsorption by up to 0.008 eV (0.5%), a wider cell (where the site was the same) by 0.005 eV (0.3%), and more held layers by 0.05 eV (3.1%), where the percentages are of those energies' mean size.", "method": "Plane-wave PAW DFT in our DFT code. rev-vdW-DF2 made the structures and vibrations, from starts that learned potentials proposed, and r²SCAN+rVV10, optB88-vdW and RPBE are single points on those structures. optB88-vdW is close kin to rev-vdW-DF2, so their agreement shows little, and RPBE has no dispersion, so it binds large fragments too weakly. A star marks what is adsorbed. Each fragment is alone in its cell on a clean face, where a film that grows is crowded and rough. Energies are electronic, with no zero-point energy unless they say so. The slab is Mo48Si24, with its lowest 32 atoms held, in a cell of 1.35 nm² by 22.5 Å, with a dipole correction. Its k-mesh is 2×2 shifted for structures and 3×3 shifted for energies, which are extrapolated from a Gaussian smearing of 0.2 eV. Each energy had a search for lower electronic states. rev-vdW-DF2's also tested for a magnet, and the other methods have spin only where it found one. Wavenumbers are with the slab held still, so by the reduced mass the stretch of a bond to one of its atoms is too low, by up to about half where that atom is much the lighter. Reactants and products are each at their lowest found, and apart, from runs that aren't among those timed here. Atoms count as bonded within 1.22 times the sum of their covalent radii plus 0.1 Å, and hollows of different stacking aren't told apart.", "search": "The learned potential PET-MAD began 18 scans and 40 guesses with the bonds half made, and refined the lowest, which it also tried at 24 other places. Another learned potential climbed from 32 copies of the lowest tops. A second search began from a low pose of MoO2Cl* that DFT had relaxed, and DFT also tried pulling that apart. DFT tried 4 of the lowest paths, and a lower one may exist. Moves between sites and conformers are taken to be faster than the step. One calculator jumped between all these structures, which is the likely cause of any warning on its trajectory's energy.", "known_errors": ["Against 15 barriers of small molecules on Ru, Rh, Ir and NiAl, derived from measurements (three are those of functionals that match molecular beams, one of them RPBE), the mean absolute error was 0.41 eV (46% of the mean size) in rev-vdW-DF2, 0.50 (55%) in r²SCAN+rVV10, 0.35 (39%) in optB88-vdW and 0.16 (18%) in RPBE. On average rev-vdW-DF2 put the 7 from the gas 0.56 eV (77%) too low, the 5 splittings on the surface 0.29 eV (31%) too low and the 3 recombinations 0.28 eV (22%) too high. In rev-vdW-DF2, 29 differences between them of over 0.2 eV (0.87 on average) were 58% off, and 86% had the right sign. So rev-vdW-DF2 missed our pass mark (0.2 eV and 25%, with differences under 50% off and 85% right in sign). RPBE met it. Trends between faces are barely tested. No measured case had a halogen, a precursor or a large ligand, or was on Mo or a silicide.", "In all 26 whole reactions that were checked against tabulated enthalpies (of metal halides, carbonyls and RuO₄), all four methods put the way from the gaseous precursor to the film too far uphill, by a mean 1.6 to 1.9 eV a molecule (47% to 57% of the mean size). Their spread doesn't show this error, and how it's shared among the steps is unknown.", "A random 162 steps were searched again on PET-MAD alone, about three times as hard and from another seed. In rev-vdW-DF2 its top was over 0.1 eV lower (about 14% of a typical barrier) in 24, and that much higher in 11. Only 10 of the lower ones were converged saddles that lead to the products, and those were at most 0.5 eV lower.", "As a test of the program alone, VASP made r²SCAN+rVV10 single points on the same structures for 1099 steps of smaller fragments without spin. Its barriers differed from our DFT code's by a mean 0.004 eV (0.6% of their mean size), and by at most 0.03."], "outcome": "The top is a saddle that was converged on DFT's forces, with a negative curvature along its mode. DFT relaxations from its two sides gave the structures before and after it. Those could stop at 0.05 eV/Å, so either may be a shelf and no true minimum.", "top_above_the_reactants_eV": {"rev-vdW-DF2": 0.81, "r²SCAN+rVV10": 0.85, "optB88-vdW": 0.8, "RPBE": 0.99, "range": "0.19 eV, 22% of their mean size (0.05 eV without RPBE)"}, "reaction_energy_eV": {"rev-vdW-DF2": 0.12, "r²SCAN+rVV10": 0.15, "optB88-vdW": 0.12, "RPBE": 0.18, "range": "0.06 eV, 42% of their mean size (0.03 eV without RPBE)", "signs": "agree"}, "rates": {"about": "By transition-state theory, at kT/h over the highest in free energy of the top and the two sides, with no tunnelling, diffusion or count of equivalent paths. Where two fragments meet, a constant is per site, and is to be multiplied by both coverages. The adsorbate's atoms vibrate harmonically on a rigid slab, with imaginary modes and those under 50 cm⁻¹ raised to that, which understates the entropy of what is loosely bound.", "°C": [200, 300, 400], "forward": {"rev-vdW-DF2_zero_point_change_to_the_top_eV": -0.03, "rev-vdW-DF2_prefactor_over_the_top_at_300_°C_per_s": "8.4e+12", "log10_rate_constant_per_s": {"rev-vdW-DF2": [4.6, 6.1, 7.1], "r²SCAN+rVV10": [4.2, 5.7, 6.8], "optB88-vdW": [4.7, 6.2, 7.2], "RPBE": [2.6, 4.4, 5.7], "range": [2.1, 1.8, 1.5], "range_without_RPBE": [0.5, 0.5, 0.4]}}, "backward": {"rev-vdW-DF2_zero_point_change_to_the_top_eV": -0.01, "rev-vdW-DF2_prefactor_over_the_top_at_300_°C_per_s": "4.7e+12", "log10_rate_constant_per_s": {"rev-vdW-DF2": [5.5, 6.7, 7.6], "r²SCAN+rVV10": [5.4, 6.6, 7.6], "optB88-vdW": [5.5, 6.8, 7.7], "RPBE": [4.2, 5.7, 6.7], "range": [1.3, 1.1, 1.0], "range_without_RPBE": [0.1, 0.2, 0.1]}}}, "in_rev-vdW-DF2": {"apart": {"MoO2Cl*": "Mo to 3 Mo and 2 Si; O to 1 Mo and 1 Si; O to 1 Si", "MoOCl*": "Mo to 3 Mo and 2 Si; O to 1 Mo and 1 Si", "O*": "O to 2 Mo and 1 Si"}, "along_the_path": {"before": {"eV_against_the_top_on_the_structures_mesh": -0.23, "parting_Mo1–O4_Å": 2.07, "bonded": "Mo to 3 Mo and 3 Si; O to 1 Mo and 1 Si (×2)"}, "top": {"eV_against_the_top_on_the_structures_mesh": 0.0, "parting_Mo1–O4_Å": 2.42, "bonded": "Mo to 3 Mo and 2 Si; O to 1 Mo and 1 Si (×2)"}, "after": {"eV_against_the_top_on_the_structures_mesh": -0.21, "parting_Mo1–O4_Å": 2.94, "bonded": "Mo to 3 Mo and 2 Si; O to 1 Mo and 1 Si; O to 2 Mo and 1 Si"}}, "at_the_top": {"bonds_to_the_slab_Å": {"Mo1–Si(s)": [2.41, 2.73], "Mo1–Mo(s)": [2.62, 2.7, 3.02], "O3–Si(s)": [1.73], "O3–Mo(s)": [2.24], "O4–Si(s)": [1.7], "O4–Mo(s)": [2.13]}, "own_bonds_Å": {"Mo1–Cl2": 2.32, "Mo1–O3": 2.02, "Mo1–O4": 2.42}, "bader_charge_e": -2.31, "bader_charges_e": {"Mo1": 0.9, "Cl2": -0.54, "O3": -1.33, "O4": -1.34}, "work_function_eV": {"clean": 4.7, "with_it": 5.11}, "d_band_centre_of_the_bonded_atoms_when_clean_eV": -0.36, "largest_move_of_a_slab_atom_Å": 0.2, "wavenumbers_cm-1": "157i 49 75 98 163 193 257 341 368 423 540 600", "structure_Å": "Mo1 0.00 0.00 0.96; Cl2 -0.72 1.47 2.61; O3 0.51 -1.95 1.14; O4 -2.12 -1.17 1.05; Mo(s) -0.50 0.75 -1.51; Mo(s) 1.53 -0.64 -1.57; Mo(s) -0.99 -2.03 -0.53; Si(s) 1.66 1.53 0.12; Si(s) -2.58 0.14 0.07; Si(s) 1.53 -2.84 0.06"}}, "run_times": ["a search for a fragment's poses with the learned potential PET-MAD (76 atoms): 506 s on 16 vCPUs (AMD EPYC).", "a search for a step's saddles with the learned potential PET-MAD, 2 runs (76 atoms): 663 to 771 s each on 16 vCPUs (AMD EPYC).", "rev-vdW-DF2 search for a saddle and its ends in our DFT code, with the learned potential PET-MAD choosing the steps, 4 runs (76 atoms): 548 to 4,540 s each on 16 vCPUs (AMD EPYC, Intel Xeon).", "rev-vdW-DF2 relaxation of a slab in our DFT code (72 atoms): 31 s on 16 vCPUs (AMD EPYC).", "rev-vdW-DF2 single point on a slab in our DFT code, with a search for lower electronic states, 3 runs (72 to 76 atoms): 19 to 399 s each on 16 vCPUs (AMD EPYC).", "r²SCAN+rVV10 single point on a slab in our DFT code, with a search for lower electronic states, 2 runs (72 to 76 atoms): 95 to 176 s each on 16 vCPUs (AMD EPYC).", "optB88-vdW single point on a slab in our DFT code, with a search for lower electronic states, 2 runs (72 to 76 atoms): 30 to 39 s each on 16 vCPUs (AMD EPYC).", "RPBE single point on a slab in our DFT code, with a search for lower electronic states, 2 runs (72 to 76 atoms): 39 to 56 s each on 16 vCPUs (AMD EPYC).", "searches for saddles and their ends with a learned potential, and not DFT (76 atoms): 18 s on one shared H100.", "rev-vdW-DF2 force constants of an adsorbate by finite differences in our DFT code (76 atoms): 491 s on 16 vCPUs (AMD EPYC)."]}